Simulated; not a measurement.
{"material": "amorphous In₄₃Sn₃₉Zn₁₈ oxide", "family": "amorphous oxide semiconductors", "design": {"base": "In", "second": "Sn", "second_percent": 39, "third": "Zn", "third_percent": 18, "fourth": null, "fourth_percent": 0}, "nominal_atomic_percent": {"In": 16.51, "O": 61.61, "Sn": 14.97, "Zn": 6.91}, "method": "One cell of this glass, which learned potentials quenched from the melt and DFT then relaxed. One cell's values scatter about the glass's. Springs kept the hot anions from pairing. So fast a quench leaves more disorder than a real glass has, and the composition may really crystallise or unmix. VASP then calculated the cells in r²SCAN+rVV10 at one k-point, without spin. A cell counts as relaxed if no force is over 0.15 eV/Å. A learned potential proposes how the ions follow a strain or a field, and directions in which it slides are pinned. That can leave one cell's modulus a fifth too high. The moduli are Voigt's averages, an upper bound. Neighbours are counted within 1.32 times the cation's usual distance to its three nearest anions, and their means are over the cations. The mean bond length averages each kind of bond's median. The formation energy is from the elements' crystals and molecules, whose runs had their own cutoff and k-meshes, with no correction. The electrons' responses are plain r²SCAN's. The spectrum is of independent electrons on a finer mesh, with the empty bands raised by HSE06's shift. Tauc's line is fitted where α is 30,000 to 200,000 per cm, and no gap is given where it ends well below the cells' lowest transitions. The index is at 633 nm, from ε∞ in a finite field, with that spectrum's dispersion.", "check_against_measurements": {"summary": "Against measurements on dense films and bulk glasses of oxides and oxynitrides, this method's mean error, and its root-mean-square error in a change, were: density 1% low and 5% (45 cases); Young's modulus 18% low and 21% (29 cases); index 1% high and 3% (34 cases); dielectric constant κ 3% low and 37% (76 cases); Tauc gap 13% low and 23% (31 cases, and 1 with no value). Over amorphous materials of all sorts, they were 1% high and 2% for 50 bond lengths, and 1% high and 13% for 53 coordination numbers. No formation energy or thermal conductivity was compared.", "properties": {"density": {"bar": "met", "least_change_taken_as_resolved": "12%"}, "Young's modulus": {"bar": "missed, with an error in a change of 21% (23% among films), against a bar of 11% and 64% for predicting no change", "least_change_taken_as_resolved": "26%"}, "refractive index": {"bar": "missed, with an error in a change of 4.1% among films, against a bar of 3.5% and 19% for predicting no change", "least_change_taken_as_resolved": "7%"}, "dielectric constant κ": {"bar": "missed, with an error in a change of 37% (45% among films), against a bar of 15% and 90% for predicting no change", "least_change_taken_as_resolved": "57%"}, "mean bond length": {"bar": "missed, with an error in a change of 2.7% among films, against a bar of 2% and 22% for predicting no change", "least_change_taken_as_resolved": "4%"}, "mean coordination number": {"bar": "missed, with an error in a change of 13% (15% among films), against a bar of 10% and 69% for predicting no change", "least_change_taken_as_resolved": "17%"}}}, "atoms_in_the_cell": {"In": 16, "O": 61, "Sn": 15, "Zn": 7}, "density_g_per_cm3": 6.578, "youngs_modulus_gpa": 116.69, "mean_coordination": 5.5, "mean_bond_length_angstrom": 2.095, "formation_energy_ev_per_atom": -1.739, "bulk_modulus_gpa": 98.277, "shear_modulus_gpa": 44.808, "failures": [], "structure_from_the_learned_potential": {"cubic_cell_side_angstrom": 10.856, "positions_angstrom": {"In": [[2.097, 7.926, 9.658], [10.723, 3.713, 6.182], [5.165, 9.877, 10.511], [8.88, 6.347, 5.464], [10.807, 10.737, 7.497], [9.945, 6.053, 8.624], [10.59, 1.577, 10.792], [8.078, 1.392, 8.329], [3.912, 5.131, 9.899], [1.866, 2.292, 8.396], [8.845, 1.147, 5.079], [6.894, 8.921, 3.424], [5.229, 7.991, 7.761], [6.739, 5.186, 7.699], [8.211, 8.918, 7.303], [5.547, 0.37, 6.047]], "O": [[3.396, 8.518, 0.544], [1.553, 3.159, 10.315], [6.767, 3.447, 8.978], [3.512, 1.089, 9.121], [0.842, 9.195, 10.677], [6.076, 7.917, 1.857], [7.24, 1.462, 6.423], [5.311, 7.903, 4.617], [8.908, 7.875, 3.97], [3.985, 3.597, 8.419], [3.265, 9.802, 3.026], [9.135, 4.836, 7.021], [5.472, 5.054, 2.942], [3.663, 10.157, 5.903], [5.226, 6.016, 0.326], [5.468, 2.445, 2.807], [9.238, 2.608, 9.549], [1.31, 0.858, 1.302], [6.299, 0.685, 9.451], [7.232, 7.016, 6.742], [3.207, 4.682, 4.73], [2.879, 1.593, 3.464], [4.31, 3.215, 0.17], [10.62, 3.038, 1.521], [5.521, 4.746, 5.958], [0.272, 5.876, 2.244], [4.883, 6.064, 8.277], [6.447, 8.403, 9.708], [6.284, 9.563, 7.003], [1.158, 6.446, 8.356], [8.346, 5.146, 3.836], [3.171, 7.266, 6.138], [0.311, 9.116, 2.312], [6.237, 10.716, 1.489], [9.869, 7.556, 7.093], [9.0, 10.367, 8.526], [7.87, 5.861, 9.45], [7.787, 5.237, 1.238], [5.773, 10.644, 4.078], [8.181, 2.234, 3.415], [0.407, 5.972, 5.332], [3.828, 9.065, 8.878], [3.132, 6.841, 3.332], [0.701, 0.806, 9.214], [10.132, 5.051, 10.42], [2.267, 5.993, 10.805], [0.605, 3.547, 4.259], [1.776, 3.816, 7.012], [9.499, 10.028, 5.842], [3.781, 0.27, 0.842], [8.44, 10.401, 3.371], [4.198, 1.962, 6.082], [1.684, 0.86, 6.812], [9.248, 0.177, 0.682], [7.466, 2.723, 0.983], [2.258, 4.041, 2.189], [9.882, 1.903, 6.763], [1.158, 8.726, 4.953], [1.317, 9.092, 7.808], [10.81, 0.731, 4.028], [8.788, 7.69, 0.892]], "Sn": [[3.269, 8.643, 4.64], [7.883, 0.901, 1.879], [5.148, 2.261, 9.461], [1.532, 5.342, 3.716], [10.299, 9.508, 4.023], [1.122, 7.477, 6.606], [3.75, 3.815, 6.443], [4.763, 5.999, 4.531], [8.261, 4.057, 10.493], [0.95, 2.096, 2.911], [0.898, 4.655, 0.685], [2.017, 9.77, 1.379], [4.621, 0.611, 2.671], [7.152, 3.891, 2.764], [6.99, 7.034, 0.246]], "Zn": [[2.89, 10.38, 7.789], [4.166, 3.707, 2.164], [4.233, 7.131, 1.608], [9.931, 9.177, 0.655], [2.662, 0.965, 5.235], [9.223, 6.418, 2.371], [2.778, 1.781, 0.161]]}}, "structure_relaxed_by_dft": {"cubic_cell_side_angstrom": 10.844, "positions_angstrom": {"In": [[2.111, 7.918, 9.655], [10.709, 3.69, 6.192], [5.172, 9.844, 10.497], [8.882, 6.341, 5.458], [10.793, 10.717, 7.49], [9.943, 6.059, 8.628], [10.581, 1.565, 10.78], [8.074, 1.387, 8.324], [3.895, 5.116, 9.879], [1.878, 2.284, 8.384], [8.819, 1.137, 5.077], [6.887, 8.912, 3.404], [5.17, 7.969, 7.686], [6.739, 5.179, 7.686], [8.175, 8.889, 7.341], [5.535, 0.374, 6.05]], "O": [[3.392, 8.503, 0.552], [1.573, 3.177, 10.296], [6.761, 3.442, 8.97], [3.514, 1.084, 9.11], [0.842, 9.182, 10.661], [6.06, 7.925, 1.828], [7.224, 1.47, 6.424], [5.302, 7.903, 4.594], [8.908, 7.862, 3.959], [3.998, 3.583, 8.409], [3.258, 9.804, 3.026], [9.134, 4.83, 7.023], [5.459, 5.062, 2.936], [3.653, 10.144, 5.899], [5.217, 6.007, 0.302], [5.462, 2.455, 2.812], [9.233, 2.601, 9.543], [1.305, 0.855, 1.309], [6.299, 0.667, 9.438], [7.217, 7.002, 6.711], [3.199, 4.688, 4.736], [2.872, 1.6, 3.46], [4.321, 3.208, 0.178], [10.605, 3.034, 1.519], [5.529, 4.732, 5.939], [0.266, 5.879, 2.243], [4.864, 6.044, 8.249], [6.459, 8.383, 9.66], [6.266, 9.546, 6.979], [1.178, 6.43, 8.354], [8.319, 5.144, 3.84], [3.196, 7.265, 6.149], [0.318, 9.105, 2.315], [6.233, 10.708, 1.485], [9.858, 7.549, 7.103], [8.992, 10.346, 8.532], [7.867, 5.854, 9.429], [7.771, 5.227, 1.237], [5.767, 10.637, 4.08], [8.175, 2.236, 3.415], [0.41, 5.98, 5.33], [3.834, 9.045, 8.875], [3.112, 6.845, 3.332], [0.71, 0.798, 9.205], [10.125, 5.038, 10.409], [2.27, 5.998, 10.807], [0.593, 3.551, 4.261], [1.778, 3.822, 7.01], [9.472, 10.004, 5.843], [3.783, 0.267, 0.836], [8.432, 10.387, 3.359], [4.193, 1.966, 6.077], [1.666, 0.869, 6.793], [9.235, 0.17, 0.675], [7.453, 2.713, 0.971], [2.252, 4.046, 2.191], [9.858, 1.889, 6.769], [1.162, 8.712, 4.952], [1.32, 9.084, 7.806], [10.79, 0.731, 4.028], [8.776, 7.68, 0.875]], "Sn": [[3.262, 8.639, 4.629], [7.878, 0.905, 1.873], [5.152, 2.248, 9.462], [1.526, 5.344, 3.717], [10.285, 9.497, 4.023], [1.125, 7.472, 6.61], [3.751, 3.82, 6.441], [4.757, 5.997, 4.532], [8.255, 4.051, 10.479], [0.943, 2.096, 2.916], [0.899, 4.658, 0.686], [2.017, 9.76, 1.377], [4.618, 0.618, 2.668], [7.139, 3.887, 2.76], [6.98, 7.025, 0.227]], "Zn": [[2.891, 10.376, 7.791], [4.159, 3.722, 2.151], [4.224, 7.102, 1.604], [9.922, 9.162, 0.644], [2.651, 0.967, 5.229], [9.211, 6.419, 2.369], [2.772, 1.784, 0.175]]}}, "run_times": ["melt and quench on the learned potential PET-MAD-S 1.6 (with VASP's single points, to correct its pressure), 6 runs (99 to 104 atoms): 2,726 to 6,329 s each on 16 vCPUs (AMD EPYC, Intel Xeon).", "r²SCAN+rVV10 relaxation in VASP, 6 runs (99 to 104 atoms): 878 to 2,842 s each on 16 vCPUs (AMD EPYC, Intel Xeon).", "r²SCAN response to a field in VASP, 4 runs (99 to 104 atoms): 1,297 to 5,014 s each on 16 vCPUs (AMD EPYC, Intel Xeon).", "r²SCAN+rVV10 force constants in VASP, 4 runs (99 to 104 atoms): 2,184 to 2,736 s each on 16 vCPUs (AMD EPYC, Intel Xeon).", "r²SCAN+rVV10 elastic constants in VASP, 6 runs (99 to 104 atoms): 2,277 to 3,281 s each on 16 vCPUs (AMD EPYC, Intel Xeon).", "HSE06 levels in VASP, 4 runs (99 to 104 atoms): 356 to 572 s each on 16 vCPUs (AMD EPYC, Intel Xeon).", "r²SCAN optical spectrum in VASP, 4 runs (99 to 104 atoms): 1,246 to 2,264 s each on 16 vCPUs (AMD EPYC, Intel Xeon)."]}